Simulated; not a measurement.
{"formula": "Na5Li3Cl8", "space_group": "R-3m", "property": "electric field gradients and quadrupole couplings", "method": {"name": "r²SCAN", "program": "dft", "known_error": "In our tests on 74 crystals, 83 quadrupole couplings of various elements lay typically 10% from the measured ones, and within 25% four times in five, though small ones can be far off."}, "notes": ["The gradients are for atoms at rest. Vzz is the tensor's principal value of largest size. A coupling is the size of eQVzz/h, for the isotope's tabulated quadrupole moment Q (Stone, IAEA, INDC(NDS)-0833, 2021). A site's number counts its element's sites in the structure's order.", "The remaining notes are on the crystal's structure and ground state.", "The gap of a halide in r²SCAN is typically 25 to 35% too narrow, by our tests."], "caution": "Some of these results are doubtful; see the notes after them.", "structure": {"cell": {"a": 7.674, "c": 18.889}, "sites": [["Na", "3a", 0, 0, 0], ["Na", "3b", 0, 0, 0.5], ["Na", "9d", 0.5, 0, 0.5], ["Li", "9e", 0.5, 0, 0], ["Cl", "6c", 0, 0, 0.2562], ["Cl", "18h", 0.1621, 0.8379, 0.5879]], "relaxed_in": "r²SCAN", "starting_structure": "a calculated one from the Alexandria database"}, "values": {"sites": {"Na1": {"Vzz_1e21_V_per_m2": 0.21, "asymmetry": 0.0, "isotope": "23Na", "quadrupole_coupling_size_MHz": 0.527, "highest_NQR_line_MHz": 0.263}, "Na2": {"Vzz_1e21_V_per_m2": -0.24, "asymmetry": 0.0, "isotope": "23Na", "quadrupole_coupling_size_MHz": 0.609, "highest_NQR_line_MHz": 0.304}, "Na3": {"Vzz_1e21_V_per_m2": -0.16, "asymmetry": 0.77, "isotope": "23Na", "quadrupole_coupling_size_MHz": 0.403, "highest_NQR_line_MHz": 0.22}, "Li": {"Vzz_1e21_V_per_m2": 0.015, "asymmetry": 0.98, "isotope": "7Li", "quadrupole_coupling_size_MHz": 0.014, "highest_NQR_line_MHz": 0.008}, "Cl1": {"Vzz_1e21_V_per_m2": -0.124, "asymmetry": 0.0, "Vzz_axis": "along c", "isotope": "35Cl", "quadrupole_coupling_size_MHz": 0.244, "highest_NQR_line_MHz": 0.122}, "Cl2": {"Vzz_1e21_V_per_m2": -1.34, "asymmetry": 0.1, "Vzz_axis": "towards a neighbouring Na", "isotope": "35Cl", "quadrupole_coupling_size_MHz": 2.65, "highest_NQR_line_MHz": 1.33}}}, "ground_state": {"method": "r²SCAN", "program": "dft", "energy_above_hull_meV_per_atom": 17, "magnetic_order": "none"}, "notes_on_the_results": {"notes": ["By Löwdin's projections, Cl1's p orbital along the axis of Vzz holds 1.92 electrons, and the two across it 1.92 each on average; Cl2's p orbital along the axis of Vzz holds 1.93 electrons, and the two across it 1.92 each on average. These counts move charge from anions to cations, so they compare only between sites with like neighbours, and to about 0.03 electron. In our tests an imbalance of under 0.2 electron followed the gradient poorly.", "Where the asymmetry is near 1, Vzz's sign and axis say little."]}, "run_times": {"this_property": ["r²SCAN single point with electric field gradients (16 atoms, 5×5×5 k-mesh): 9 s on 4 vCPUs (Intel Xeon).", "r²SCAN single point (16 atoms, 5×5×5 k-mesh): 14 s on 4 vCPUs (Intel Xeon).", "Together these used 92 vCPU-seconds."]}}